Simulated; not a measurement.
{"property": "core-level binding energies and their shifts (XPS)", "surface": "bare TiN(100)", "species": "N (nitrogen atom), adsorbed whole. It is bonded to 1 N and 5 Ti of the surface. Within the slab 3 Ti–N bonds opened.", "structure_from": "r²SCAN+rVV10 in our DFT code relaxed it, after a search with a learned potential. It's the lowest structure found in which the adsorbate stays whole, and its reactions, which may lead lower, weren't searched for. In that functional it lies at -3.84 eV from the clean slab and the free adsorbate.", "series": ["Core levels after adsorption of single atoms on bare TiN(100), changing the element", "Core levels after adsorption of NHx on bare TiN(100), changing the number of H", "Core levels after adsorption of N on the bare (100) faces of cubic nitrides and carbides, changing the compound", "Core levels after adsorption of N on the metals, nitrides and oxides that meet in selective deposition, changing the surface"], "slab": "The slab was cut from the bulk crystal, with 4 atomic layers. The lowest 2 are held at the bulk's places. Here its cell has 52 Ti and 53 N in all, on 1.16 nm², which makes 0.86 of the added species per nm².", "definition": "A binding energy is the energy that takes one electron out of that atom's core shell, with the other electrons relaxed and the nuclei held, as in the main line of an X-ray photoelectron spectrum (XPS). It counts from the Fermi level. For a shift from a gas, the clean face's work function is added. A shift is this line less the other, so that a positive one is a higher binding energy. Its initial-state part is the change in the depth of the shell's Kohn–Sham level without a hole, and its final-state part is the rest, which is negative where the hole is better screened. Satellites, multiplets and vibrations are left out.", "method": "Plane-wave PAW DFT in VASP 6.6.1, in r²SCAN, RPBE and PBEsol, all on that one structure, with a cutoff of 450 eV, real-space projectors, Gaussian smearing of 0.15 eV, a Γ-centred 3×3 mesh, and the Coulomb kernel cut off across the vacuum. The PAW files are Ti_sv and N_GW. Each energy is the difference of two self-consistent total energies, with and without the hole (ΔSCF). The hole is spherical and has no spin, and the rest of the core is frozen. The runs have no spin. The electron goes to the Fermi level. Our own classical correction, for a charge and its mirror image with the calculated dipole, takes out the repulsion of the hole's periodic images. Charges are Bader's, from critic2, and count the hole's own. They're only a rough guide to a shift, since a hole makes its atom's basin swell, and the border between two atoms of one element moves easily. So a species' gain of Bader electrons overstates what the hole draws from the slab, most of all where its atom is bonded to the surface. A bond here is a distance within about 0.4 Å of the sum of two covalent radii.", "scale": "The calculation gives only differences, so each functional is made to match one measured line of each element, which no shift depends on: N 1s at 405.52 eV in NH3 gas (as given by Jana and Herbert, 2023); Ti 2p3/2 at 453.8 eV from the Fermi level in titanium (as given by the X-Ray Data Booklet).", "known_errors": "Our lab check was on faces of metals, clean and with atoms or small molecules. r²SCAN missed 19 measured shifts of the substrate's own top atoms by 0.07 eV on average, or 20% of their mean size (RPBE by 0.06 eV and PBEsol by 0.06 eV), and by 0.1 at most, and had the right sign in 15 of the 15 of 0.2 eV or more. It missed 34 binding energies by 0.20 eV on average, or 0.05% (RPBE by 0.26 eV and PBEsol by 0.27 eV), and by 0.7 at most. In a change of those from one species or surface to another it missed by 0.29 eV, or 23% of the changes' mean size. That met our own marks. It had no case like this one, with such a species on this sort of substrate, so these values' errors may be larger. The scale of Ti is set in a metallic crystal, and carries over to other materials less well. On such scales r²SCAN's binding energies of gases were off from measurements by -0.1 to +0.1 eV for Sn, -1.2 to -0.3 eV for Ti, -1.1 to -0.3 eV for Cr, +0.3 to +0.4 eV for Fe and +0.2 to +0.9 eV for Co (at most 0.3%), and no other element was tested. A distance between such a line and another element's has that error too, and shifts between like compounds should be surer. On the molecules by which we chose the PAW files, r²SCAN's shifts differed on average from those of all-electron PySCF, whose whole core relaxes, by 0.04 eV for N (1%; 8 molecules; 0.02 eV in the final-state part alone) and 0.09 eV for Ti (3%; 3 molecules; 0.10 eV in the final-state part alone). In tests on Al, Cu or Ru, a line moved by 0.02 eV on average and 0.07 at most with the holes twice as far apart, at the same coverage (6 holes, in PBEsol); by 0.01 eV on average and 0.02 at most with a finer k-mesh (6 holes, in PBEsol); by 0.04 eV on average and 0.14 at most with a cutoff of 600 eV and exact projectors (6 holes, in r²SCAN). At the top of a tall species the holes' distance moved one by 0.11 eV. No thicker slab of a metal was tested. No shift of a surface species from a free molecule was checked against measurements, and such a one also has the error of the face's vacuum level. The lines are for this coverage, and include the field of the species in the other cells. In three PBEsol tests outside metals, a quarter of the coverage moved a line by 0.14 to 0.37 eV, or 14 to 27% of the species' change to the vacuum level. A line also depends on its structure: bonds 0.02 Å shorter moved one molecule's Hf 4f by 0.22 eV.", "substrate": {"about": "Its own lines are of a hole in a supercell of 128 atoms of the bulk crystal, at the slab's calculated lattice. The scales' crystals have lattices of their own, so even a pure metal's line can differ a little from the one that sets its scale.", "binding_energy_eV": {"Ti 2p3/2": {"r²SCAN": 454.73, "RPBE": 454.75, "PBEsol": 454.76}, "N 1s": {"r²SCAN": 397.22, "RPBE": 397.22, "PBEsol": 397.43}}, "clean_face's_work_function_eV": {"r²SCAN": 2.71, "RPBE": 2.63, "PBEsol": 2.91}, "work_function_with_the_species_in_r²SCAN_eV": 3.03}, "lines": [{"line": "N 1s", "atom": "N1", "which_is": "N, bonded to N and 5 Ti of the surface", "atoms_like_it_with_itself": 1, "bond_lengths_ang": {"surface N": [1.4], "surface Ti": [2.14, 2.15, 2.16, 2.19, 2.19]}, "height_over_the_clean_face's_outermost_heavy_atom_ang": 0.0, "binding_energy_eV": {"r²SCAN": 398.35, "RPBE": 398.34, "PBEsol": 398.56}, "shifts": [{"from": "the substrate's own line", "eV": {"r²SCAN": 1.13, "RPBE": 1.12, "PBEsol": 1.12}, "initial-state_part_in_r²SCAN_eV": 1.08, "final-state_part_in_r²SCAN_eV": 0.05}, {"from": "free NH3's N bonded to 3 H", "eV": {"r²SCAN": -4.46, "RPBE": -4.56, "PBEsol": -4.06}, "initial-state_part_in_r²SCAN_eV": 0.81, "final-state_part_in_r²SCAN_eV": -5.27}], "in_r²SCAN": {"bader_charge_without_and_with_the_hole_e": [-1.22, -1.12], "species'_gain_of_bader_electrons_with_the_hole": 0.91, "correction_for_the_hole's_images_already_included_eV": 0.0}}, {"line": "Ti 2p3/2", "atom": "Ti2", "which_is": "surface Ti bonded to 5 N, and to N of the species", "atoms_like_it_with_itself": 3, "bond_lengths_ang": {"N": [2.02, 2.08, 2.09, 2.14, 2.16], "species N": [2.19]}, "height_over_the_clean_face's_outermost_heavy_atom_ang": 0.0, "binding_energy_eV": {"r²SCAN": 454.92, "RPBE": 454.89, "PBEsol": 454.88}, "shifts": [{"from": "the substrate's own line", "eV": {"r²SCAN": 0.19, "RPBE": 0.14, "PBEsol": 0.12}, "initial-state_part_in_r²SCAN_eV": 0.17, "final-state_part_in_r²SCAN_eV": 0.02}], "in_r²SCAN": {"bader_charge_without_and_with_the_hole_e": [1.86, 1.49], "range_of_the_like_atoms'_initial-state_shifts_from_this_one_eV": [-0.18, 0.0], "correction_for_the_hole's_images_already_included_eV": 0.0}}, {"line": "N 1s", "atom": "N3", "which_is": "surface N bonded to 2 Ti, and to N of the species", "atoms_like_it_with_itself": 1, "bond_lengths_ang": {"Ti": [2.02, 2.02], "species N": [1.4]}, "height_over_the_clean_face's_outermost_heavy_atom_ang": 1.1, "binding_energy_eV": {"r²SCAN": 397.09, "RPBE": 397.1, "PBEsol": 397.27}, "shifts": [{"from": "the substrate's own line", "eV": {"r²SCAN": -0.13, "RPBE": -0.12, "PBEsol": -0.16}, "initial-state_part_in_r²SCAN_eV": -0.01, "final-state_part_in_r²SCAN_eV": -0.12}], "in_r²SCAN": {"bader_charge_without_and_with_the_hole_e": [-0.8, -0.85], "correction_for_the_hole's_images_already_included_eV": 0.0}}, {"line": "Ti 2p3/2", "atom": "Ti4", "which_is": "surface Ti bonded to 4 N, and to N of the species", "atoms_like_it_with_itself": 2, "bond_lengths_ang": {"N": [1.99, 2.05, 2.11, 2.13], "species N": [2.15]}, "height_over_the_clean_face's_outermost_heavy_atom_ang": -0.2, "binding_energy_eV": {"r²SCAN": 454.65, "RPBE": 454.65, "PBEsol": 454.65}, "shifts": [{"from": "the substrate's own line", "eV": {"r²SCAN": -0.08, "RPBE": -0.1, "PBEsol": -0.11}, "initial-state_part_in_r²SCAN_eV": -0.04, "final-state_part_in_r²SCAN_eV": -0.04}], "in_r²SCAN": {"bader_charge_without_and_with_the_hole_e": [1.8, 1.43], "correction_for_the_hole's_images_already_included_eV": 0.0}}], "agreement_of_the_functionals": {"shifts_whose_sign_they_agree_on": 4, "shifts_whose_sign_they_disagree_on": 0, "other_shifts_within_0.1_eV_of_zero_in_one_or_more": 1, "their_mean_span": "0.13 eV, or 11% of the shifts' mean size"}, "clean_face's_top_atoms'_binding_energies_in_r²SCAN_eV": ["N bonded to 5 Ti, 0.0 Å deep: 396.83", "Ti bonded to 5 N, 0.2 Å deep: 454.80", "N bonded to 6 Ti, 2.2 Å deep: 397.44", "Ti bonded to 6 N, 2.2 Å deep: 454.55"], "structure": {"about": "In Å, with z along the outward normal. The atoms with lines are numbered, and the rest of the species and the slab's nearest atoms follow.", "cell_ang": [[10.77, 0.0, 0.0], [0.0, 10.77, 0.0], [0.0, 0.0, 18.0]], "atoms": ["N1 0.00 0.00 0.00", "Ti2 -0.53 2.13 -0.05", "N3 -0.72 0.48 1.10", "Ti4 0.37 -2.11 -0.17", "N 0.34 -2.02 -2.15", "Ti -2.16 -0.32 -0.05", "N 0.75 -4.11 0.01", "N -0.50 2.13 -2.12", "N -0.91 4.18 -0.01", "N 2.42 -1.62 -0.01", "N -1.73 -2.43 -0.01", "Ti 2.09 0.46 -0.17", "N 1.58 2.53 -0.01", "Ti -0.10 0.07 -2.16", "N -2.65 1.77 -0.09", "Ti 0.75 -4.09 -2.16", "Ti 2.40 -1.60 -2.17", "Ti -1.74 -2.41 -2.16", "Ti 2.84 -3.68 -0.16", "Ti -1.33 -4.51 -0.16", "Ti -2.56 1.71 -2.18", "N 1.99 0.46 -2.16", "Ti -3.00 3.79 -0.18", "Ti -0.92 4.19 -2.17", "Ti 1.56 2.53 -2.16", "Ti 1.16 4.62 -0.15", "N -2.15 -0.36 -2.13", "N 2.82 -3.68 -2.15"]}, "run_times": ["the ground state of a slab in VASP, in PBEsol and then RPBE and then r²SCAN (105 atoms): 2,232 s on 16 vCPUs (AMD EPYC).", "a core hole of a slab in VASP, in PBEsol and then RPBE and then r²SCAN, 4 runs (105 atoms): 2,145 to 3,421 s each on 16 vCPUs (AMD EPYC, Intel Xeon)."]}